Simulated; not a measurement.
{"material": "I4₁/amd Sn(101) on P6/mmm TaB₂(10-11)", "family": "joints between two conductors", "design": {"substrate": "TaB2", "film": "Sn", "fit": 1}, "method": "One abrupt interface between two stoichiometric slabs in vacuum, at 0 K, with the film strained to the substrate. Indices are on the axes of each space group's standard setting. Each crystal was relaxed beforehand in r²SCAN+rVV10 in VASP. The learned potential PET-MAD ranked its faces and endings, and with D3 chose the arrangement, and but for magnetic metals and some other magnets set the film's thinning and inner displacements and each slab's far face, which DFT holds as they are. r²SCAN+rVV10 in our DFT code (PAW, 480 eV, dipole correction) relaxed up to 6 Å on each side of the interface, and the same atoms of each slab alone, for up to three pairs of endings. The values are those of the pair with the highest work of separation less the cost of its two cuts, which is the potential's less what the bare slabs gain in DFT.", "check_against_measurements": {"summary": "The works were compared with published values for 30 pairs. The 6 pairs of solid elements, whose values rest on estimated surface energies, were 0.27 J/m² off (root mean square), but the 24 of a metal on a carbide, nitride or boride, mostly measured as liquid drops and then raised by 28% (the median by which the solid metals' calculated surface energies exceed their liquids' measured surface tensions), were 1.3 J/m² too high on average, and their differences hardly beat predicting none (1.15 against 1.26 J/m²). The work functions of 41 faces, nearly all of elements, were 0.31 eV off, and 0.11 eV too low on average. Works between other compounds, and the distance, are unchecked. About a fifth of the library was added after this comparison: most of its magnets, ordered alloys and semimetals, every crystal of over 24 atoms, and those with Pr, Nd or a noble gas.", "properties": {"work of separation": {"bar": "missed, with an error in a change of 1.18 J/m², against a bar of 0.45 and 1.44 for predicting no change", "least_change_taken_as_resolved": "1.45 J/m²"}, "contact potential": {"bar": "missed, with an error in a change of 0.41 eV, against a bar of 0.30 and 0.82 for predicting no change", "least_change_taken_as_resolved": "0.45 eV"}}}, "warnings": ["Nothing tests how far the two crystals would react in time, or whether this interface could be grown. Other faces, endings or oxygen contents can give very different values."], "substrate": {"formula": "TaB2", "space_group": "P6/mmm", "lattice_lengths_A": [3.082, 3.082, 3.31], "face": "(10-11)", "cells_in_the_ending": 1, "outer_planes_before_relaxing": "B, Ta at 0.3 Å, B at 0.7 Å, B at 2.1 Å", "on_the_relaxed_bare_face": "each element's outermost atom lies at a depth of 0.0 Å for B and 0.4 Å for Ta", "bare_work_function_eV": 4.5}, "film": {"formula": "Sn", "space_group": "I4_1/amd", "lattice_lengths_A": [5.836, 5.836, 3.185], "face": "(101)", "cells_in_the_ending": 1, "outer_planes_before_relaxing": "Sn, Sn at 0.7 Å, Sn at 2.8 Å", "note": "The lattice lengths are the unstrained crystal's, and the bare levels the strained film's.", "bare_work_function_eV": 4.21}, "fit": "2 cells of Sn(101) on 3 of TaB₂(10-11), with [11-1] along [2-1-1-3], in 39.3 Å² and 74 atoms; the film is strained by +2.6% and −1.3% in the plane and −0.4% along its normal", "values": {"work_of_separation_J_per_m2": 1.62, "shortest_distance_across_A": 2.4, "contact_potential_eV": -0.28}, "standard_errors": {}, "definitions": {"work_of_separation_J_per_m2": "The energy to part the interface into two relaxed slabs, with the film still strained.", "shortest_distance_across_A": "The shortest distance between an atom of the substrate and one of the film.", "contact_potential_eV": "The film's work function less the substrate's, on the bare faces that join."}, "search": ["the learned potential PET-MAD, with D3's dispersion, relaxed 32 placings, and has a work of separation of 1.85 J/m² for this one", "TaB₂ ends, before relaxing and in one cell of its face, in B, Ta at 0.3 Å, B at 0.7 Å, B at 2.1 Å", "Sn ends, before relaxing and in one cell of its face, in Sn, Sn at 0.7 Å, Sn at 2.8 Å"], "other_endings": [], "bonding": "shortest distance across 2.40 Å (Sn–B, the film's atom first); contacts within 1.17 times their covalent radii and 0.7 Å of both atoms' shortest: Sn–B 7.6 per nm² at 2.40–2.61 Å, Sn–Ta 7.6 per nm² at 2.95–3.30 Å", "structure": {"cell_A": [[1.541, 4.252, 0.0], [-7.705, 4.252, 0.0], [0.0, 0.0, 38.4]], "symbols": "B Ta B B Ta B B Ta B B Ta B B Ta B B Ta B B Ta B B Ta B B Ta B B Ta B B Ta B B Ta B B Ta B B Ta B B Ta B B Ta B B Ta B B Ta B Sn Sn Sn Sn Sn Sn Sn Sn Sn Sn Sn Sn Sn Sn Sn Sn Sn Sn Sn Sn", "substrate_atoms": 54, "positions_from_the_learned_potential_A": [[-4.62, 6.09, 6.85], [-3.08, 4.31, 7.25], [-3.08, 6.74, 7.12], [-4.62, 3.59, 8.89], [-4.62, 6.02, 9.24], [-6.16, 4.18, 9.57], [-3.08, 5.32, 10.96], [-4.62, 3.48, 11.3], [-4.62, 5.88, 11.65], [-4.62, 7.0, 13.04], [-3.08, 5.15, 13.37], [-4.62, 3.3, 13.73], [-4.63, 4.44, 15.11], [-4.63, 6.85, 15.45], [-3.08, 5.02, 15.79], [-3.08, 6.12, 17.27], [-4.62, 4.31, 17.45], [-4.62, 6.71, 17.86], [0.0, 1.84, 6.85], [-6.16, 4.31, 7.25], [-6.16, 6.74, 7.12], [-6.16, 7.84, 8.89], [0.0, 1.77, 9.24], [0.0, 4.18, 9.57], [-6.16, 5.32, 10.96], [-6.16, 7.73, 11.3], [0.0, 1.63, 11.65], [-0.0, 2.75, 13.04], [-6.16, 5.15, 13.38], [-6.16, 7.56, 13.73], [-0.0, 0.19, 15.12], [-0.0, 2.6, 15.45], [-6.17, 5.02, 15.8], [-6.16, 6.13, 17.29], [-0.0, 0.05, 17.48], [-0.0, 2.45, 17.85], [-3.08, 1.84, 6.85], [0.0, 4.31, 7.25], [-1.54, 2.49, 7.12], [-1.54, 3.59, 8.89], [-3.08, 1.77, 9.24], [-3.08, 4.18, 9.57], [-1.54, 1.07, 10.96], [-1.54, 3.48, 11.3], [-1.54, 5.88, 11.65], [-3.08, 2.75, 13.04], [-1.54, 0.9, 13.38], [-1.54, 3.3, 13.73], [-1.54, 4.44, 15.1], [-3.08, 2.6, 15.45], [0.0, 5.02, 15.8], [-1.54, 1.87, 17.31], [-1.54, 4.29, 17.43], [-3.09, 2.42, 17.87], [-3.07, 3.04, 31.55], [-0.19, 3.63, 30.9], [-2.54, 1.58, 28.92], [0.3, 2.24, 28.2], [-0.5, 4.37, 26.14], [-3.04, 2.9, 25.39], [-0.02, 2.9, 23.43], [-2.51, 1.41, 22.58], [-7.07, 5.26, 20.29], [-0.28, 3.76, 20.06], [-6.92, 5.16, 31.55], [-4.04, 5.75, 30.9], [-6.4, 3.71, 28.92], [-3.55, 4.37, 28.2], [-4.35, 6.5, 26.14], [-6.89, 5.02, 25.39], [-3.83, 5.05, 23.39], [-6.4, 3.58, 22.71], [-3.22, 3.27, 20.09], [-4.29, 6.04, 20.13]], "relaxed_positions_A": [[-4.62, 6.09, 6.85], [-3.08, 4.31, 7.25], [-3.08, 6.74, 7.12], [-4.62, 3.59, 8.89], [-4.62, 6.02, 9.24], [-6.16, 4.18, 9.57], [-3.08, 5.32, 10.96], [-4.62, 3.48, 11.3], [-4.62, 5.88, 11.65], [-4.62, 7.0, 13.04], [-3.08, 5.16, 13.37], [-4.62, 3.31, 13.73], [-4.62, 4.46, 15.12], [-4.63, 6.86, 15.45], [-3.09, 5.04, 15.8], [-3.07, 6.15, 17.29], [-4.6, 4.34, 17.45], [-4.61, 6.74, 17.89], [0.0, 1.84, 6.85], [-6.16, 4.31, 7.25], [-6.16, 6.74, 7.12], [-6.16, 7.84, 8.89], [0.0, 1.77, 9.24], [0.0, 4.18, 9.57], [-6.16, 5.32, 10.96], [-6.16, 7.73, 11.3], [0.0, 1.63, 11.65], [0.0, 2.75, 13.04], [-6.17, 5.16, 13.37], [-6.16, 7.56, 13.73], [0.0, 0.21, 15.12], [0.0, 2.61, 15.44], [-6.17, 5.03, 15.82], [-6.16, 6.16, 17.33], [0.01, 0.08, 17.47], [0.0, 2.48, 17.87], [-3.08, 1.84, 6.85], [0.0, 4.31, 7.25], [-1.54, 2.49, 7.12], [-1.54, 3.59, 8.89], [-3.08, 1.77, 9.24], [-3.08, 4.18, 9.57], [-1.54, 1.07, 10.96], [-1.54, 3.48, 11.3], [-1.54, 5.88, 11.65], [-3.08, 2.75, 13.04], [-1.54, 0.91, 13.37], [-1.54, 3.31, 13.73], [-1.54, 4.46, 15.11], [-3.08, 2.61, 15.44], [0.0, 5.04, 15.82], [-1.53, 1.9, 17.34], [-1.53, 4.33, 17.44], [-3.09, 2.46, 17.87], [-3.18, 2.9, 31.72], [-0.3, 3.49, 31.07], [-2.65, 1.44, 29.09], [0.19, 2.1, 28.37], [-0.61, 4.23, 26.31], [-3.15, 2.76, 25.56], [-0.13, 2.84, 23.57], [-2.61, 1.35, 22.72], [-7.16, 5.3, 20.39], [-0.36, 3.78, 20.1], [-7.03, 5.02, 31.72], [-4.15, 5.61, 31.07], [-6.51, 3.57, 29.09], [-3.66, 4.23, 28.37], [-4.46, 6.36, 26.31], [-7.0, 4.88, 25.56], [-3.93, 5.0, 23.51], [-6.52, 3.55, 22.79], [-3.31, 3.25, 20.13], [-4.36, 5.99, 20.18]], "largest_force_eV_per_A": 0.024}, "run_times": ["structure search with the learned potential PET-MAD and D3 (74 atoms): 91 s on 16 vCPUs (AMD EPYC).", "r²SCAN+rVV10 relaxation of a slab in our DFT code, 3 runs (20 to 74 atoms): 29 to 68 s each on 16 vCPUs (AMD EPYC).", "r²SCAN+rVV10 single point of a slab in our DFT code, 3 runs (20 to 74 atoms): 24 to 105 s each on 16 vCPUs (AMD EPYC, Intel Xeon)."]}